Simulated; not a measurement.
{"formula": "NaCrPuO6", "space_group": "C2/c", "property": "relaxed structure and formation energy", "method": {"name": "r²SCAN+U (U = 1 eV on Cr and 1 eV on Pu)", "program": "dft", "known_error": "On 18 oxides and halides of Np and Pu in our tests, each left out of the fit of its elements' energies, it missed measured formation enthalpies by 0.04 eV per atom on average, but, partly against estimated enthalpies, it put some halides 0.05 to 0.27 too low."}, "notes": ["A learned potential took the relaxation's first steps, and DFT finished it. No distortion of lower symmetry was looked for, except any that an order of spins or orbitals brings, so the crystal may be unstable against one.", "The values with spin–orbit coupling rest on a further run, with no atom moved and the spins started along c. All the others leave it out.", "The hull is built from a list of measured and predicted phases of these elements, in the same method. Most of those were relaxed by a learned potential and then loosely by DFT, which in a few left the potential's cell as it was.", "The energies of the metals with a U, and of O₂, F₂ and Cl₂, each have a shift that is fitted to measured formation enthalpies.", "The density takes Pu's mass number as 244.", "A label such as O1 counts that element's sites, in the structure's order.", "The formation energy is relative to bcc Na, Cr's fitted energy, Pu's fitted energy and O₂'s fitted energy.", "Our list of phases has no other structure of this formula, so none was compared.", "The moments on plutonium are the spins alone, without the orbital moment, which opposes the spin and is usually as large or larger. The real moments on plutonium, and their order, may be quite different, or they may vanish.", "Plutonium has no stable isotope, so this crystal is radioactive.", "The formation energy isn't corrected for spin–orbit coupling.", "In our tests on NpO₂ and PuO₂, the gap in r²SCAN+U was 0.9 to 1.4 eV too narrow (against the measured gaps in McCleskey et al., J. Appl. Phys. 113, 013515, 2013).", "With spin–orbit coupling a gap in r²SCAN+U is usually too narrow, so it needn't be nearer the real one than the gap without.", "r²SCAN+U can choose the wrong magnetic order, or give one to a crystal that really has none."], "caution": "Some of these results are doubtful; see the notes after them.", "values": {"formation_energy_eV_per_atom": -2.297, "energy_above_hull_meV_per_atom": 45, "band_gap_eV": 1.6, "gap_is_direct": true, "least_direct_gap_eV": 1.6, "density_g_per_cm3": 5.18, "volume_Å3_per_atom": 14.77, "magnetic_order": "ferromagnetic", "kind_of_order_is_decided_in_this_method": false, "net_moment_μB_per_formula_unit": 3.0, "band_gap_with_spin_orbit_eV": 1.31, "dimensions_of_bonding": 3, "is_polar": false, "nearest_neighbours_Å": {"Cr–O": 1.63, "Pu–O": 1.79, "Na–O": 2.33}, "neighbours": {"Na": "8 O (6 at 2.33 to 2.62 and 2 at 2.96 Å)", "Cr": "4 O (2 at 1.63 and 2 at 1.65 Å) [CrO₄ tetrahedron, angles 102 to 113°]", "Pu": "6 O (2 at 1.79 and 4 at 2.46 Å, the nearest two 176° apart) [2 more O at 3.29 Å]", "O1": "1 Cr at 1.65 Å, 2 Na at 2.33 and 2.96 Å and 1 Pu at 2.46 Å", "O2": "1 Pu at 1.79 Å and 1 Na at 2.52 Å", "O3": "1 Cr at 1.63 Å, 1 Pu at 2.46 Å and 1 Na at 2.62 Å"}, "shortest_distances_of_other_pairs_Å": {"Cr–Pu": 3.14, "Na–Cr": 3.24, "Na–Pu": 3.78}, "lowest_mixture_of_other_formulas": [{"formula": "Na2Cr2O7", "space_group": "P-1", "share_of_atoms": 0.611, "formation_energy_eV_per_atom": -1.862, "structure_is_from": "the Materials Project"}, {"formula": "PuO2", "space_group": "Fm-3m", "share_of_atoms": 0.333, "formation_energy_eV_per_atom": -3.613, "structure_is_from": "the Materials Project"}, {"formula": "O2", "share_of_atoms": 0.056}], "energy_above_that_mixture_meV_per_atom": 45}, "structure": {"cell": {"a": 4.298, "b": 12.171, "c": 10.286, "beta": 98.79}, "sites": [["Na", "4a", 0, 0, 0], ["Cr", "4e", 0, 0.4207, 0.25], ["Pu", "4e", 0, 0.6787, 0.25], ["O", "8f", 0.1446, 0.494, 0.6498], ["O", "8f", 0.1606, 0.1736, 0.1253], ["O", "8f", 0.2235, 0.1539, 0.666]], "relaxed_in": "r²SCAN+U (U = 1 eV on Cr and 1 eV on Pu)", "before_relaxation": {"source": "a calculated one from the Alexandria database", "left_out_as_compressed": true, "compared_with": "the relaxed cell, which is over 3% larger"}}, "notes_on_the_results": {"notes": ["Another state ties with parallel spins, which are shown by convention.", "The lowest orders that were compared lie within 1 meV per magnetic atom of each other, so in this method the crystal would order only below about 10 K, if at all, unless other pairs of spins couple more strongly.", "The crystal's relaxation moved far from the starting structure.", "The crystal's relaxation began in space group P-31c with 18 atoms in the primitive cell, and didn't keep that symmetry.", "Through its 8 O, Na shares edges with 2 Na, 2 Cr and 2 Pu, and corners with 2 Cr and 4 Pu. Through its 4 O, Cr shares edges with 2 Na and 1 Pu, and corners with 2 Na and 2 Pu. Through its 6 O, Pu shares edges with 2 Na and 1 Cr, and corners with 4 Na and 2 Cr.", "The magnetic order is undecided, since the lowest states are too close to rank with confidence.", "Occupations of the d and f shells' natural orbitals, out of 1 for each spin, with U = 1 eV on Cr and 1 eV on Pu: Cr, majority 0.46, 0.45, 0.44, 0.43, 0.42 and minority 0.46, 0.44 × 2, 0.42, 0.41; Pu, majority 0.99, 0.98 × 2, 0.65, 0.28, 0.27, 0.05 and minority 0.51, 0.19 × 2, 0.05, 0.02, 0.01 × 2. These 5f orbitals are found without spin–orbit coupling, which would mix them, so the real states are combinations of them.", "The electrons with a U may settle in several states, and this is the lowest that a search found in this cell. The orbitals with a U have less symmetry than the starting structure, and the atoms were free to follow. An order of f orbitals can distort a crystal far more here than it really does.", "The band gap is direct, at Γ. Both edges of the gap belong to the majority spin."]}, "run_times": {"relaxation_and_ground_state": ["The learned potential PET-OMat, first guess at the structure, which DFT may not use (18 atoms): 11 s on 4 vCPUs (AMD EPYC).", "r²SCAN+U single point, 23 runs: from 24 s (18 atoms, 24 k-points, spin-polarised, light settings) to 9.3 min (18 atoms, 48 k-points, spin-polarised) on 4 vCPUs (Intel Xeon), summing to 42 min.", "r²SCAN+U single point, 10 runs (spin-polarised): from 18 s (36 atoms, 12 k-points, light settings) to 95 s (36 atoms, 80 k-points) on 16 vCPUs (Intel Xeon), summing to 7.8 min.", "r²SCAN+U search for the lowest filling of the orbitals, 3 runs (18 atoms, 12 k-points, spin-polarised, light settings): 22 s to 8.3 min each on 4 vCPUs (Intel Xeon), summing to 9.7 min.", "r²SCAN+U relaxation, 3 runs (18 atoms, spin-polarised): from 86 s (96 k-points, 2 steps) to 12 min (108 k-points, 28 steps) on 16 vCPUs (Intel Xeon), summing to 23 min.", "r²SCAN+U single point with band energies, 3 runs (18 atoms, spin-polarised): from 27 s (24 k-points, bands at 15 k-points) to 92 s (160 k-points, bands at 76 k-points) on 16 vCPUs (Intel Xeon), summing to 2.9 min.", "r²SCAN+U+SOC single point with band energies, 2 runs (18 atoms, 24 k-points): 86 s (bands at 15 k-points) and 12 min (with a search for the band edges over many further k-points) on 16 vCPUs (Intel Xeon).", "Together these used 16 vCPU-hours."]}}